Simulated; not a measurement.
{"formula": "Ca2YCu9", "space_group": "R-3m", "property": "plasma frequency and Fermi velocity", "method": {"name": "r²SCAN", "program": "The DFT code and BoltzTraP2 26.3.1", "known_error": "In our tests on 28 metals, its plasma frequencies missed the measured ones by 13% in the median and were mostly too high, most of all in the magnets Fe and FeSn, at 1.7 and 2.6 times the measured."}, "notes": ["BoltzTraP2 interpolated the bands from 13720 irreducible k-points. The sums over the Fermi surface are at 300 K, without spin–orbit coupling. The plasma frequency is Drude's, unscreened. All electrons are taken to have one mean free path λ, which isn't calculated. Correlations that make electrons heavier are left out."], "structure": {"cell": {"a": 5.093, "c": 25.12}, "sites": [["Ca", "6c", 0, 0, 0.1419], ["Y", "3a", 0, 0, 0], ["Cu", "3b", 0, 0, 0.5], ["Cu", "6c", 0, 0, 0.3317], ["Cu", "18h", 0.1647, 0.8353, 0.4136]], "relaxed_in": "r²SCAN", "starting_structure": "a calculated one from the Alexandria database"}, "values": {"plasma_frequency_eV": 4.13, "rms_fermi_velocity_1e5_m_per_s": 4.42, "resistivity_times_mean_free_path_1e-16_ohm_m2": 14.9, "lowest_plasma_frequency_eV": 3.94, "highest_plasma_frequency_eV": 4.47, "resistivity_times_mean_free_path_along_best_axis_1e-16_ohm_m2": 13.2, "resistivity_times_mean_free_path_along_worst_axis_1e-16_ohm_m2": 15.9}, "ground_state": {"method": "r²SCAN", "program": "dft", "energy_above_hull_meV_per_atom": 19, "magnetic_order": "none"}, "notes_on_the_results": {"notes": ["The plasma frequency is 3.94 eV in the ab plane and 4.47 along c, with a root mean square of 4.13. On their own k-mesh, these sums have 0.52 states per eV and atom at the Fermi level.", "The resistivity times λ is 15.9 × 10⁻¹⁶ Ω m² in the ab plane and 13.2 along c, with a harmonic mean of 14.9."]}, "run_times": {"this_property": ["r²SCAN single point with band energies (12 atoms, 256 k-points, bands at 58 k-points): 38 s on 4 vCPUs (Intel Xeon).", "r²SCAN single point with band energies, 41 runs (12 atoms, 256 k-points): from 14 s (bands at 692 k-points) to 54 s (bands at 709 k-points) on 16 vCPUs, summing to 24 min.", "BoltzTraP2, band interpolation and Boltzmann transport, 5 runs (12 atoms, 9 bands): from 4 s (58 irreducible k-points) to 31 s (2,128 irreducible k-points) on 4 vCPUs (AMD EPYC), summing to 54 s.", "BoltzTraP2, band interpolation and Boltzmann transport, 2 runs (12 atoms, 9 bands): 2.2 min (6,228 irreducible k-points) and 18 min (13,720 irreducible k-points) on 32 vCPUs (AMD EPYC).", "Together these used 17 vCPU-hours."]}}